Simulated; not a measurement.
{"formula": "La2Co2Sn2C", "space_group": "C2/m", "property": "orbital make-up of the electronic states", "method": {"name": "r²SCAN, with Löwdin's projections of the states", "program": "our DFT code", "known_error": "In our tests on 61 crystals, our DFT code and VASP agreed within 0.05 eV on a centre and 1 point on a share nine times in ten, but another choice of orbitals often changes a share by 10 to 60% of itself, and typically moves a centre by 0.1 eV, or by 0.3 for an early metal's d and 0.7 for a metal's p."}, "notes": ["Our DFT code projects the states on free atoms' orbitals, made orthogonal by Löwdin's method, and our own script averages over energy, so counts and shares are approximate.", "A shell's centre is the mean energy of the middle 80% of its filled states, over all its element's atoms, and its marks are the means around their 10% and 90% points. Its count includes its share of the bonds, so a formally empty shell has one too.", "Energies are from the Fermi level, and states are counted down to −12 eV, or −17 for La 5d, Sn 5s, Sn 5p and C 2p. A shell may have gaps between its marks, so its centre is a mean and needn't be a level. Weight in a distant band can pull a mark far out, and the centre too.", "Densities of states are of both spins, and are converged to about 5%, except beside narrow peaks and in dips. Those at the Fermi level are averaged over about 0.1 eV, so beside a steep edge they take in its tail.", "The rest of the states lies in shells that aren't named, such as most elements' outer s, or in no orbital, as between the atoms. Most metals' empty p shells aren't projected on, so their neighbours' counts and shares take in part of that weight.", "The d shell of La is wide enough to take in part of the neighbours' states, so its weight in the filled states and at the Fermi level can be too high.", "The f shell of La is empty in the free atom, so its count is mixed in from other states, and its weight in the filled states and at the Fermi level depends much on the projection.", "These states are calculated without spin–orbit coupling, which would split Sn 5p.", "The remaining notes are on the crystal's structure and ground state.", "r²SCAN puts the magnetic metals Cr, Fe and Co too low in energy beside many of their compounds, so one that has been made can seem unstable, most of all where that element is among its competing phases."], "structure": {"cell": {"a": 11.199, "b": 4.351, "c": 7.44, "beta": 126.91}, "sites": [["La", "4i", 0.4426, 0, 0.1744], ["Co", "4i", 0.1782, 0, 0.2442], ["Sn", "4i", 0.1761, 0, 0.5978], ["C", "2a", 0, 0, 0]], "relaxed_in": "r²SCAN", "starting_structure": "a calculated one from the Open Quantum Materials Database"}, "values": {"filled_shells": {"La 5d": {"electrons_per_atom": 2.1, "centre_eV": -2.45, "lower_mark_eV": null, "upper_mark_eV": -0.4}, "La 4f": {"electrons_per_atom": 0.2, "centre_eV": -1.78, "lower_mark_eV": -5.2, "upper_mark_eV": -0.3}, "Co 3d": {"electrons_per_atom": 7.9, "centre_eV": -1.82, "lower_mark_eV": -4.0, "upper_mark_eV": -0.7}, "Sn 5s": {"electrons_per_atom": 1.4, "centre_eV": -7.56, "lower_mark_eV": -8.8, "upper_mark_eV": -4.3}, "Sn 5p": {"electrons_per_atom": 2.8, "centre_eV": -2.47, "lower_mark_eV": -4.9, "upper_mark_eV": -0.7}, "C 2p": {"electrons_per_atom": 3.1, "centre_eV": -3.98, "lower_mark_eV": -4.9, "upper_mark_eV": -1.8}}, "states_at_the_fermi_level_per_eV_per_atom": 0.57, "mean_states_per_eV_per_atom_in_ranges_from_the_fermi_level": {"−1.5 to 0 eV": 1.06, "−0.3 to 0 eV": 0.62, "0 to 0.3 eV": 0.49, "0 to 1.5 eV": 0.6}, "shares_at_the_fermi_level_percent": {"Co 3d": 41, "La 5d": 27, "Sn 5p": 17, "C 2p": 5, "La 4f": 4, "Sn 5s": 1, "the rest": 6}, "states_at_the_fermi_level_per_eV_per_atom_of_its_element": {"La 5d": 0.53, "La 4f": 0.074, "Co 3d": 0.82, "Sn 5s": 0.019, "Sn 5p": 0.34, "C 2p": 0.21}}, "ground_state": {"method": "r²SCAN", "program": "our DFT code", "energy_above_hull_meV_per_atom": 49, "magnetic_order": "none"}, "notes_on_the_results": {"notes": ["Part of La 5d lies far down, among the s bands, which pull its lower mark down to −7.6 eV, so that isn't given as a value.", "Within 1.5 eV of the Fermi level the density of states, per eV and atom and averaged over about 0.1 eV, is highest (1.90) at −1.45 eV. It stays above half of that from −2.12 to −0.83 eV, which reaches beyond those 1.5 eV. Within 1.5 eV of the Fermi level it is lowest (0.36) at +0.35 eV."]}, "run_times": {"this_property": ["Our DFT code, r²SCAN single point with density of states (7 atoms, 10×10×10 k-mesh, 18×18×18 k-mesh for the density of states): 1.8 min on 16 vCPUs (AMD EPYC)."]}}